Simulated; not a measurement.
{"formula": "FrRbAg2Po2", "space_group": "P-3m1", "property": "band gap", "method": {"name": "HSE06, without phonons or spin–orbit coupling, but for the values that name the coupling", "program": "dft", "known_error": "In our tests on 80 compounds of Cu or Ag, HSE06 missed the measured gap by 0.35 eV on average, and was usually too narrow."}, "notes": ["The change that spin–orbit coupling makes to the gap is from HSE06 made self-consistent with it.", "The remaining notes are on the crystal's structure and ground state.", "Nearly all the compounds of Fr and Po from which the hull is built are copies of like elements' compounds, so a missing competing phase is likelier than usual."], "caution": "Some of these results are doubtful; see the notes after them.", "values": {"band_gap_eV": 0.43, "gap_type": "direct", "valence_top_at": "Γ", "conduction_bottom_at": "Γ", "least_direct_gap_eV": 0.43, "band_gap_with_spin_orbit_eV": 0.0}, "structure": {"cell": {"a": 4.947, "c": 10.747}, "sites": [["Fr", "1a", 0, 0, 0], ["Rb", "1b", 0, 0, 0.5], ["Ag", "2d", "1/3", "2/3", 0.2669], ["Po", "2d", "1/3", "2/3", 0.7347]], "relaxed_in": "r²SCAN+rVV10", "starting_structure": "a guess, made by putting other elements into another crystal's structure, with its cell estimated from like compounds, by learned potentials and a fit to DFT's volumes"}, "ground_state": {"method": "r²SCAN+rVV10", "program": "dft", "energy_above_hull_meV_per_atom": 7, "band_gap_eV": 0.08, "band_gap_with_spin_orbit_eV": 0.0, "magnetic_order": "none"}, "notes_on_the_results": {"notes": ["With the coupling, any gap is under 0.05 eV."]}, "run_times": {"this_property": ["HSE06 single point (6 atoms, 72 k-points): 22 s on 16 vCPUs (Intel Xeon).", "HSE06 single point with band energies (6 atoms, 72 k-points, bands at 3 k-points): 55 s on 16 vCPUs (Intel Xeon).", "HSE06+SOC single point with band energies, 2 runs (6 atoms, 72 k-points): 52 min (bands at 1 k-point) and 56 min (bands at 6 k-points) on 32 vCPUs (Intel Xeon).", "Together these used 58 vCPU-hours."]}}